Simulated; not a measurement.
{"formula": "IrAu4Zn5", "space_group": "P4/mmm", "property": "surface energy and work function", "of": {"face": "(0 0 1)", "terminations": ["Zn, with Ir at 1.45 Å beneath it as cut", "Au, with Zn at 1.67 Å, Au at 3.36 Å, Zn at 5.02 Å and Au at 6.68 Å beneath it as cut"]}, "method": {"name": "r²SCAN on a slab", "program": "dft", "known_error": "In our r²SCAN tests, work functions were 0.2 eV too low on average and up to 0.7 (37 faces of 16 crystals), and five elements' mean surface energies within 21% of measurement; compounds' are untested."}, "notes": ["The surface stress is rough: in our test on one face of a metal, it went from 0.8 to 1.9 N/m with the mesh and the thickness.", "The cut breaks 43.0 Au–Zn (2.74 Å) and 10.7 Ir–Au (3.13 Å) bonds per nm², for the two new faces together.", "The slab's two sides differ, so its energy and stress are their means, and any pair of numbers is in the order of the terminations.", "The slab is bare and stoichiometric. A learned potential (PET-OMat) chose its cut and starting positions, from which r²SCAN relaxed it, with its middle held. A reconstruction may have been missed, and no other thickness was tried.", "The values leave out spin–orbit coupling."], "values": {"mean_surface_energy_J_per_m2": 1.02, "work_function_eV": [3.48, 4.82], "mean_tensile_surface_stress_averaged_over_directions_N_per_m": 1.2, "outer_atoms_move_out_from_slab_middle_A": [{"Zn": -0.1}, {"Au": -0.12}]}, "structure": {"cell": {"a": 3.052, "c": 16.297}, "sites": [["Ir", "1a", 0, 0, 0], ["Au", "2g", 0, 0, 0.1921], ["Au", "2g", 0, 0, 0.3982], ["Zn", "1d", 0.5, 0.5, 0.5], ["Zn", "2h", 0.5, 0.5, 0.0887], ["Zn", "2h", 0.5, 0.5, 0.2949]], "relaxed_in": "r²SCAN", "starting_structure": "a calculated one from the Alexandria database", "slab": {"atoms": 10, "thickness_A": 16.3, "surface_cell": {"a": 3.05, "b": 3.05, "gamma": 90.0}}}, "ground_state": {"method": "r²SCAN", "program": "dft", "energy_above_hull_meV_per_atom": 12, "magnetic_order": "none"}, "notes_on_the_results": {"notes": ["Another cut of this face gives 1.13 J/m²."]}, "run_times": {"this_property": ["The learned potential PET-OMat, first guess at the structure, which DFT may not use (10 atoms): 9 s on 4 vCPUs (AMD EPYC).", "The learned potential PET-OMat, screening and relaxations of candidate slabs, 4 runs (at most 112 atoms): from 25 s (1 face) to 6.4 min (15 faces) on 16 vCPUs (AMD EPYC), summing to 9.8 min.", "r²SCAN relaxation in a fixed cell, 5 runs (cell with vacuum): from 6 s (10 atoms, 144 k-points, 3 steps) to 3.4 min (40 atoms, 36 k-points, 8 steps) on 16 vCPUs, summing to 6.3 min.", "r²SCAN single point (10 atoms, 324 k-points, cell with vacuum): 62 s on 4 vCPUs (Intel Xeon).", "r²SCAN single point, 8 runs: from 13 s (10 atoms, 1,584 k-points) to 2.5 min (40 atoms, 72 k-points, cell with vacuum) on 16 vCPUs, summing to 8.1 min.", "Together these used 6.5 vCPU-hours.", "These runs were for 5 cuts of its faces together."]}}